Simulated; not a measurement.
{"step": "MoCp(CO)(NO)* → MoCp(NO)* + CO*", "abbreviations": {"Cp": "cyclopentadienyl, C5H5"}, "face": "Mo(111)", "about": "Part of a network of reactions for the thermal atomic layer deposition of Mo on itself. The slab was cut from the crystal at rev-vdW-DF2's lattice (a = 3.149 Å), and is 9.7 Å thick, with its lowest 50% of atoms held. In rev-vdW-DF2 its surface energy is 8% above that of the lowest face that was tried, (110). In rev-vdW-DF2's tests of this slab with Cl, CO and an adatom, a finer k-mesh than the energies' moved an energy of adsorption by up to 0.03 eV (1.5%), a wider cell (where the site was the same) by 0.010 eV (0.6%), and more held layers by 0.06 eV (3.7%), where the percentages are of those energies' mean size.", "method": "Plane-wave PAW DFT in our DFT code. rev-vdW-DF2 made the structures and vibrations, from starts that learned potentials proposed, and r²SCAN+rVV10, optB88-vdW and RPBE are single points on those structures. optB88-vdW is close kin to rev-vdW-DF2, so their agreement shows little, and RPBE has no dispersion, so it binds large fragments too weakly. A star marks what is adsorbed. Each fragment is alone in its cell on a clean face, where a film that grows is crowded and rough. Energies are electronic, with no zero-point energy unless they say so. The slab is Mo108, with its lowest 54 atoms held, in a cell of 1.55 nm² by 27.5 Å, with a dipole correction. Its k-mesh is 2×2 shifted for structures and 2×2 shifted for energies, which are extrapolated from a Gaussian smearing of 0.2 eV. Each energy had a search for lower electronic states. rev-vdW-DF2's also tested for a magnet, and the other methods have spin only where it found one. Wavenumbers are with the slab held still, so by the reduced mass the stretch of a bond to one of its atoms is too low, by up to about half where that atom is much the lighter. Reactants and products are each at their lowest found, and apart, from runs that aren't among those timed here. Atoms count as bonded within 1.22 times the sum of their covalent radii plus 0.1 Å, and hollows of different stacking aren't told apart.", "search": "The learned potential PET-MAD began 18 scans and 40 guesses with the bonds half made, and refined the lowest, which it also tried at 24 other places. Another learned potential climbed from 32 copies of the lowest tops. DFT tried 1 of the lowest paths, and a lower one may exist. Moves between sites and conformers are taken to be faster than the step. One calculator jumped between all these structures, which is the likely cause of any warning on its trajectory's energy.", "known_errors": ["Against 15 barriers of small molecules on Ru, Rh, Ir and NiAl, derived from measurements (three are those of functionals that match molecular beams, one of them RPBE), the mean absolute error was 0.41 eV (46% of the mean size) in rev-vdW-DF2, 0.50 (55%) in r²SCAN+rVV10, 0.35 (39%) in optB88-vdW and 0.16 (18%) in RPBE. On average rev-vdW-DF2 put the 7 from the gas 0.56 eV (77%) too low, the 5 splittings on the surface 0.29 eV (31%) too low and the 3 recombinations 0.28 eV (22%) too high. In rev-vdW-DF2, 29 differences between them of over 0.2 eV (0.87 on average) were 58% off, and 86% had the right sign. So rev-vdW-DF2 missed our pass mark (0.2 eV and 25%, with differences under 50% off and 85% right in sign). RPBE met it. Trends between faces are barely tested. No measured case had a halogen, a precursor or a large ligand, or was on Mo or a silicide.", "In all 26 whole reactions that were checked against tabulated enthalpies (of metal halides, carbonyls and RuO₄), all four methods put the way from the gaseous precursor to the film too far uphill, by a mean 1.6 to 1.9 eV a molecule (47% to 57% of the mean size). Their spread doesn't show this error, and how it's shared among the steps is unknown.", "A random 162 steps were searched again on PET-MAD alone, about three times as hard and from another seed. In rev-vdW-DF2 its top was over 0.1 eV lower (about 14% of a typical barrier) in 24, and that much higher in 11. Only 10 of the lower ones were converged saddles that lead to the products, and those were at most 0.5 eV lower.", "As a test of the program alone, VASP made r²SCAN+rVV10 single points on the same structures for 1099 steps of smaller fragments without spin. Its barriers differed from our DFT code's by a mean 0.004 eV (0.6% of their mean size), and by at most 0.03."], "outcome": "The top is a saddle that was converged on DFT's forces, with a negative curvature along its mode. DFT relaxations from its two sides gave the structures before and after it. Those could stop at 0.05 eV/Å, so either may be a shelf and no true minimum.", "top_above_the_reactants_eV": {"rev-vdW-DF2": 0.12, "r²SCAN+rVV10": 0.06, "optB88-vdW": 0.26, "RPBE": 0.55, "range": "0.49 eV, 198% of their mean size (0.20 eV without RPBE)"}, "reaction_energy_eV": {"rev-vdW-DF2": 0.17, "r²SCAN+rVV10": 0.11, "optB88-vdW": 0.23, "RPBE": 0.29, "range": "0.18 eV, 90% of their mean size (0.12 eV without RPBE)", "signs": "agree"}, "rates": {"about": "By transition-state theory, at kT/h over the highest in free energy of the top and the two sides, with no tunnelling, diffusion or count of equivalent paths. Where two fragments meet, a constant is per site, and is to be multiplied by both coverages. The adsorbate's atoms vibrate harmonically on a rigid slab, with imaginary modes and those under 50 cm⁻¹ raised to that, which understates the entropy of what is loosely bound.", "°C": [200, 300, 400], "forward": {"rev-vdW-DF2_zero_point_change_to_the_top_eV": -0.16, "rev-vdW-DF2_prefactor_over_the_top_at_300_°C_per_s": "9.5e+11", "log10_rate_constant_per_s": {"rev-vdW-DF2": [12.2, 12.2, 12.3], "r²SCAN+rVV10": [12.9, 12.8, 12.7], "optB88-vdW": [10.8, 11.1, 11.3], "RPBE": [7.7, 8.5, 9.1], "range": [5.2, 4.3, 3.6], "range_without_RPBE": [2.1, 1.7, 1.4]}}, "backward": {"rev-vdW-DF2_zero_point_change_to_the_top_eV": -0.07, "rev-vdW-DF2_prefactor_over_the_top_at_300_°C_per_s": "4.3e+11", "log10_rate_constant_per_s": {"rev-vdW-DF2": [12.8, 12.6, 12.5], "r²SCAN+rVV10": [13.0, 12.7, 12.6], "optB88-vdW": [12.2, 12.1, 12.0], "RPBE": [9.6, 10.0, 10.2], "range": [3.4, 2.7, 2.4], "range_without_RPBE": [0.8, 0.6, 0.6]}}}, "in_rev-vdW-DF2": {"apart": {"MoCp(CO)(NO)*": "Mo to 4 Mo; C to 3 Mo; O to 2 Mo; N to 2 Mo; O to 1 Mo", "MoCp(NO)*": "Mo to 7 Mo; C to 1 Mo (×5); N to 2 Mo; O to 1 Mo", "CO*": "C to 4 Mo; O to 1 Mo"}, "along_the_path": {"before": {"eV_against_the_top_on_the_structures_mesh": -0.06, "parting_Mo1–C12_Å": 2.18, "bonded": "Mo to 7 Mo; C to 1 Mo (×2); C to 2 Mo (×3); O to 2 Mo (×2); N to 2 Mo"}, "top": {"eV_against_the_top_on_the_structures_mesh": 0.0, "parting_Mo1–C12_Å": 2.6, "bonded": "Mo to 7 Mo; C to 1 Mo (×2); C to 2 Mo (×3); O to 2 Mo (×2); N to 2 Mo"}, "after": {"eV_against_the_top_on_the_structures_mesh": -2.14, "parting_Mo1–C12_Å": 3.8, "bonded": "Mo to 7 Mo; C to 1 Mo (×2); C to 2 Mo (×2); C to 4 Mo; O to 1 Mo; N to 2 Mo; O to 2 Mo"}}, "at_the_top": {"bonds_to_the_slab_Å": {"Mo1–Mo(s)": [2.66, 2.69, 2.86, 2.93, 2.97, 3.01, 3.29], "C4–Mo(s)": [2.34], "C6–Mo(s)": [2.33, 2.42], "C8–Mo(s)": [2.33, 2.42], "C10–Mo(s)": [2.38], "C12–Mo(s)": [1.98, 2.19], "O13–Mo(s)": [2.21, 2.4], "N14–Mo(s)": [2.04, 2.11], "O15–Mo(s)": [2.15, 2.16]}, "own_bonds_Å": {"Mo1–C2": 2.13, "Mo1–C4": 2.45, "C2–C4": 1.46, "C4–C6": 1.51, "C6–C8": 1.51, "Mo1–C10": 2.4, "C2–C10": 1.46, "C8–C10": 1.5, "Mo1–C12": 2.6, "C12–O13": 1.27, "Mo1–N14": 2.02, "N14–O15": 1.46}, "bader_charge_e": -2.86, "bader_charges_e": {"Mo1": 0.81, "C2": -0.19, "C4": -0.29, "C6": -0.3, "C8": -0.29, "C10": -0.27, "C12": 0.08, "O13": -1.15, "N14": -0.72, "O15": -0.72}, "work_function_eV": {"clean": 4.27, "with_it": 4.08}, "d_band_centre_of_the_bonded_atoms_when_clean_eV": -0.15, "largest_move_of_a_slab_atom_Å": 0.44, "wavenumbers_cm-1": "95i 120 138 152 159 178 181 215 237 266 280 293 313 353 383 386 462 497 519 541 561 576 667 695 713 764 774 833 849 872 912 943 992 1006 1169 1208 1213 1277 1287 1308 2922 2934 2987 3008 3076", "structure_Å": "Mo1 0.00 0.00 1.06; C2 -0.91 -0.64 2.88; H3 -0.37 -0.34 3.78; C4 -0.85 -1.96 2.26; H5 -0.28 -2.77 2.76; C6 -2.16 -2.24 1.59; H7 -2.71 -3.15 1.88; C8 -2.93 -0.94 1.61; H9 -3.99 -0.98 1.91; C10 -2.05 0.06 2.30; H11 -2.46 0.94 2.80; C12 2.54 -0.51 1.20; O13 3.01 -1.66 1.49; N14 0.59 1.93 1.24; O15 -0.17 3.18 1.35; Mo(s) -0.22 -0.22 -1.58; Mo(s) -2.42 -1.49 -0.60; Mo(s) 1.96 -1.51 -0.66; Mo(s) -0.26 2.37 -0.64; Mo(s) -0.31 -2.81 0.15; Mo(s) -2.54 0.96 0.16; Mo(s) 2.26 1.23 0.32; Mo(s) 4.26 -2.78 0.06; Mo(s) -0.15 4.92 0.08"}}, "notes": ["Whatever has over nine atoms other than H is in a wider cell than the rest. Each energy is taken against its own cell's clean slab.", "Past the top further bonds part, to give MoCpN* + CO* + O*, so the path doesn't end at the equation's products, and any backward rate follows only from detailed balance.", "In rev-vdW-DF2, r²SCAN+rVV10 the top lies below the reactants or the products, so the barrier is only the rise to the higher of those."], "run_times": ["a search for a fragment's poses with the learned potential PET-MAD (123 atoms): 1,399 s on 16 vCPUs (AMD EPYC).", "a search for a step's saddles with the learned potential PET-MAD (123 atoms): 1,701 s on 16 vCPUs (Intel Xeon).", "rev-vdW-DF2 search for a saddle and its ends in our DFT code, with the learned potential PET-MAD choosing the steps (123 atoms): 1,174 s on 16 vCPUs (AMD EPYC).", "rev-vdW-DF2 relaxation of a slab in our DFT code (108 atoms): 110 s on 16 vCPUs (AMD EPYC).", "rev-vdW-DF2 single point on a slab in our DFT code, with a search for lower electronic states, 3 runs (108 to 123 atoms): 54 to 964 s each on 16 vCPUs (AMD EPYC, Intel Xeon).", "r²SCAN+rVV10 single point on a slab in our DFT code, with a search for lower electronic states, 2 runs (108 to 123 atoms): 330 to 566 s each on 16 vCPUs (Intel Xeon).", "optB88-vdW single point on a slab in our DFT code, with a search for lower electronic states, 2 runs (108 to 123 atoms): 64 to 141 s each on 16 vCPUs (AMD EPYC).", "RPBE single point on a slab in our DFT code, with a search for lower electronic states, 2 runs (108 to 123 atoms): 70 to 71 s each on 16 vCPUs (AMD EPYC).", "searches for saddles and their ends with a learned potential, and not DFT (123 atoms): 41 s on one shared H100.", "rev-vdW-DF2 force constants of an adsorbate by finite differences in our DFT code, 3 runs (123 atoms): 1,024 to 4,397 s each on 16 vCPUs (AMD EPYC, Intel Xeon)."]}